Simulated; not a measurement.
{"formula": "Sr2P", "space_group": "R-3m", "property": "plasma frequency and Fermi velocity", "method": {"name": "r²SCAN+rVV10", "program": "Our DFT code and BoltzTraP2 26.3.1", "known_error": "In our tests on 28 metals, its plasma frequencies missed the measured ones by 13% in the median and were mostly too high, most of all in the magnets Fe and FeSn, at 1.7 and 2.6 times the measured."}, "notes": ["BoltzTraP2 interpolated the bands from 512 irreducible k-points. The sums over the Fermi surface are at 300 K, without spin–orbit coupling. The plasma frequency is Drude's, unscreened. All electrons are taken to have one mean free path λ, which isn't calculated. Correlations that make electrons heavier are left out.", "These are the figures of the magnetic order that is given, and can change much with that order."], "caution": "The crystal's structure or ground state is in some doubt; see the notes after the results.", "structure": {"cell": {"a": 4.47, "c": 21.189}, "sites": [["Sr", "6c", 0, 0, 0.2604], ["P", "3a", 0, 0, 0]], "relaxed_in": "r²SCAN+rVV10", "starting_structure": "a calculated one from the Open Quantum Materials Database"}, "values": {"plasma_frequency_eV": 1.57, "rms_fermi_velocity_1e5_m_per_s": 3.57, "resistivity_times_mean_free_path_1e-16_ohm_m2": 73.9, "lowest_plasma_frequency_eV": 1.33, "highest_plasma_frequency_eV": 1.68, "resistivity_times_mean_free_path_along_best_axis_1e-16_ohm_m2": 61.2, "resistivity_times_mean_free_path_along_worst_axis_1e-16_ohm_m2": 127, "spin_polarisation_of_current_percent": 11}, "ground_state": {"method": "r²SCAN+rVV10", "program": "our DFT code", "energy_above_hull_meV_per_atom": 69, "magnetic_order": "ferromagnetic", "kind_of_order_is_decided_in_this_method": false}, "notes_on_the_results": {"notes": ["The plasma frequency is 1.68 eV in the ab plane and 1.33 along c, with a root mean square of 1.57.", "The resistivity times λ is 61.2 × 10⁻¹⁶ Ω m² in the ab plane and 127 along c, with a harmonic mean of 73.9.", "The mean plasma frequency is 1.17 eV for the majority spin and 1.05 eV for the minority spin, which add in squares. In these sums the two spins have 0.20 and 0.10 states per eV and atom, with root-mean-square velocities of 3.25 and 4.13 × 10⁵ m/s. With one relaxation time, the current's spin polarisation is 11%, in favour of the majority spin.", "The remaining notes are on the crystal's structure and ground state.", "An estimate puts this formula's other structure higher. It rests on a stored DFT result in VASP's r²SCAN, shifted by a fit to the scale of our DFT code's r²SCAN+rVV10. Only the shift depends on a structure that a learned potential relaxed.", "The magnetic order is undecided, since no order with opposed spins was tried. DFT often gives a metal weak moments that the real one lacks, so this one's may not be real."]}, "run_times": {"this_property": ["Our DFT code, r²SCAN+rVV10 single point with band energies, 5 runs (3 atoms, 2,048 k-points, spin-polarised): from 12 s (bands at 213 k-points) to 15 s (bands at 320 k-points) on 16 vCPUs (AMD EPYC), summing to 67 s.", "BoltzTraP2, band interpolation and Boltzmann transport, 3 runs (3 atoms, 3 bands): from 3 s (88 irreducible k-points) to 4 s (512 irreducible k-points) on 4 vCPUs (AMD EPYC), summing to 10 s.", "Together these used 19 vCPU-minutes."]}}